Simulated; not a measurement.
{"formula": "Li3NpSn2S6", "space_group": "C2/m", "property": "electric field gradients and quadrupole couplings", "method": {"name": "r²SCAN", "program": "dft", "known_error": "In our tests on 74 crystals, none a known magnet or with a U, 83 quadrupole couplings lay typically 10% from the measured ones, but small ones can be far off, and in four salts with nearly degenerate d orbitals Fe's Mössbauer splittings were mostly 1.6 to 3 times too large."}, "notes": ["The gradients are for atoms at rest. Vzz is the tensor's principal value of largest size. A coupling is the size of eQVzz/h, for the isotope's tabulated quadrupole moment Q (Stone, IAEA, INDC(NDS)-0833, 2021). A site's number counts its element's sites in the structure's order.", "Spin–orbit coupling is left out, which can move the gradients at and beside Np and Sn. In our tests it moved some heavy elements' by next to nothing, and Bi's in Bi₂Se₃ by over half.", "The gradients are those of the magnetic state, whose order, uneven filling of the orbitals or slight distortion can give a site a gradient or an asymmetry that the structure's symmetry forbids. Where it makes a site's atoms differ, the largest is given. An NQR line leaves out the hyperfine field of that order, which would split it.", "The remaining notes are on the crystal's structure and ground state.", "A partly filled 5f shell has several states in r²SCAN, and a calculation can end in one that is up to 0.1 eV per atom above the lowest, with another gap and another ranking of the magnetic orders.", "The ground state's moments on neptunium are the spins alone, without the orbital moments that spin–orbit coupling brings. The real moments on neptunium, and their order, may be quite different, or they may vanish.", "r²SCAN can give a metal moments that are too large, or that the real one lacks, and can choose the wrong order."], "caution": "Some of these results are doubtful; see the notes after them.", "values": {"sites": {"Li1": {"Vzz_1e21_V_per_m2": 0.05, "asymmetry": 0.29, "Vzz_axis": "at 80° to its shortest bond (to S)", "isotope": "7Li", "quadrupole_coupling_size_MHz": 0.053, "highest_NQR_line_MHz": 0.027}, "Li2": {"Vzz_1e21_V_per_m2": 0.02}, "Np": {"Vzz_1e21_V_per_m2": null}, "Sn": {"Vzz_1e21_V_per_m2": 0.9, "asymmetry": 0.39}, "S1": {"Vzz_1e21_V_per_m2": -5.55, "asymmetry": 0.08, "isotope": "33S", "quadrupole_coupling_size_MHz": 9.31, "highest_NQR_line_MHz": 4.66}, "S2": {"Vzz_1e21_V_per_m2": -5.25, "asymmetry": 0.23, "isotope": "33S", "quadrupole_coupling_size_MHz": 8.81, "highest_NQR_line_MHz": 4.44}}}, "structure": {"cell": {"a": 6.884, "b": 11.843, "c": 6.541, "beta": 110.77}, "sites": [["Li", "2a", 0, 0, 0], ["Li", "4g", 0, 0.3281, 0], ["Np", "2d", 0, 0.5, 0.5], ["Sn", "4h", 0, 0.1656, 0.5], ["S", "4i", 0.2637, 0, 0.7509], ["S", "8j", 0.2466, 0.3385, 0.7535]], "relaxed_in": "r²SCAN", "starting_structure": "a calculated one from the Alexandria database"}, "ground_state": {"method": "r²SCAN", "program": "dft", "energy_above_hull_meV_per_atom": 74, "magnetic_order": "antiferromagnetic", "kind_of_order_is_decided_in_this_method": false}, "notes_on_the_results": {"notes": ["In 10²¹ V/m², Vzz comes out as +3.54 (asymmetry 0.88) at Np. That isn't given as a value, since the f shell may be partly filled, and this calculation can't be relied on for which of its orbitals are filled.", "At Sn, S1 and S2, a coarser mesh of k-points may change the gradient by up to a quarter, or by 0.04 × 10²¹ V/m² where it is small.", "At Li2 the asymmetry comes out as 0.11, with Vzz at 74° to its shortest bond (to S), and 7Li's coupling and highest NQR line as 0.024 and 0.012 MHz. Only Vzz is given as a value, and it shows only that the gradient is near zero, since in a metal so small a one may be mostly the k-mesh's noise.", "Where the asymmetry is near 1, Vzz's sign and axis say little.", "The remaining notes are on the crystal's structure and ground state.", "The magnetic order is undecided, since the lowest states are too close to rank with confidence.", "The ground state's Fermi level lies about 0.4 eV below a gap of about 0.3 eV, with 2 holes between them for every 24 atoms. r²SCAN puts the filled 5f levels of neptunium too high and the empty ones too low, which can close a gap."]}, "run_times": {"this_property": ["r²SCAN single point with electric field gradients, 2 runs (24 atoms, spin-polarised): 2.8 min (180 k-points) and 6.9 min (390 k-points) on 16 vCPUs (Intel Xeon)."]}}